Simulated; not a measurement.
{"formula": "Cs2MnFe(CN)6", "space_group": "Fm-3m", "property": "dielectric response", "method": {"name": "r²SCAN finite displacements for the vibrations and the Born charges, by forces and Berry phases, and HSE06 perturbation theory for the electronic permittivity, at 0 K, in its magnetic order", "program": "dft", "known_error": "In our tests of this method on magnetic insulators in which HSE06 gave a value, most of them with a U, the electronic permittivity was typically 5% from the measured one (12 crystals, whose mean errors reached 10%), and the static one typically 7% (15, many measured at room temperature, whose mean errors reached 21%)."}, "notes": ["Perturbation theory here doesn't take r²SCAN with spin, so the electronic permittivity is HSE06's, on the same structure.", "The indices and the reflectance, at normal incidence, hold well below the gap and above the vibrations, and the polarisability is by Clausius and Mossotti's relation.", "Tensors have x along a and y in the plane of a and b, and a Born tensor is that of the atom at its site's listed position, with a row for each direction of the field.", "The listed frequencies are harmonic, at Γ and transverse, with each degenerate set given once, and a negative one is imaginary. Stability away from Γ wasn't calculated.", "The remaining notes are on the crystal's structure and ground state.", "r²SCAN can choose the wrong magnetic order, or give one to a crystal that really has none."], "caution": "Some of these results are doubtful; see the notes after them.", "structure": {"cell": {"a": 10.488}, "sites": [["Cs", "8c", 0.25, 0.25, 0.25], ["Mn", "4a", 0, 0, 0], ["Fe", "4b", 0.5, 0.5, 0.5], ["C", "24e", 0.3211, 0, 0], ["N", "24e", 0.2096, 0, 0]], "relaxed_in": "r²SCAN", "starting_structure": "a calculated one from the Materials Project"}, "values": {"static_permittivity": null, "electronic_permittivity": 2.84, "ionic_permittivity": null, "refractive_index": 1.69, "principal_refractive_indices": [1.686, 1.686, 1.686], "birefringence": 0.0, "reflectance_below_the_gap": 0.065, "electronic_polarisability_Å3_per_formula_unit": 26.2, "static_permittivity_tensor": null, "electronic_permittivity_tensor": [[2.84, 0, 0], [0, 2.84, 0], [0, 0, 2.84]], "born_charges_e": [{"site": "Cs", "mean": 1.29}, {"site": "Mn", "mean": 2.93}, {"site": "Fe", "mean": -2.71}, {"site": "C", "mean": 0.87, "tensor": [[2.09, 0, 0], [0, 0.26, 0], [0, 0, 0.26]]}, {"site": "N", "mean": -1.34, "tensor": [[-2.49, 0, 0], [0, -0.76, 0], [0, 0, -0.76]]}], "infrared_active_frequencies_cm-1": [40, 175, 210, 472, 624, 2110], "permittivity_that_each_adds": null, "other_optical_frequencies_cm-1": [-36, 35, 124, 204, 354, 463, 495, 499, 536, 2122, 2183], "highest_polar_longitudinal_frequency_cm-1": 2133}, "ground_state": {"method": "r²SCAN", "program": "dft", "energy_above_hull_meV_per_atom": 0, "magnetic_order": "ferromagnetic"}, "notes_on_the_results": {"notes": ["The static permittivity is too unsure to count as a result. A vibration at Γ is imaginary, at 36i cm⁻¹, so in r²SCAN the crystal would distort, unless zero-point motion or heat holds it. The ions' response holds only at a minimum. Moving the atoms along the vibration at 36i cm⁻¹ would lower the space group to I4/m, R-3 or C2/m, or further, depending on how its components are combined. As calculated, the static permittivity would be 10.6.", "The lowest optical vibration's kinetic energy is 77% N and 23% C, and the highest one's 56% C and 44% N.", "The structure's symmetry forbids piezoelectricity.", "For comparison, the crystal was relaxed again and calculated wholly in PBEsol, with a U of 3.5 eV on Fe and 3.9 eV on Mn. Its volume there is 0.5% larger. Its gap on the k-mesh is then 3.94 eV. That gives a mean electronic permittivity of 3.01 and no firm static one, with the lowest vibration at 47i cm⁻¹. That relaxation, and any run in PBEsol with phonons or Berry phases, count in this record's times, but not in its values.", "The remaining notes are on the crystal's structure and ground state.", "The spins lie 7.4 Å or more apart and hardly couple, so they would be paramagnetic at all but the lowest temperatures.", "Without a U, the gap in r²SCAN of a compound with moments on an open d shell can be several times too narrow."]}, "run_times": {"this_property": ["r²SCAN finite-difference Γ-point phonons with their ground state (16 atoms, 3×3×3 k-mesh, spin-polarised): 87 s on 16 vCPUs (Intel Xeon).", "r²SCAN single point with Berry-phase polarisation, 10 runs (16 atoms, 3×3×3 k-mesh, spin-polarised): 10 to 27 s each on 4 vCPUs, summing to 2.7 min.", "HSE06 single point (16 atoms, 2×2×2 k-mesh, spin-polarised): 9 s on 16 vCPUs (AMD EPYC).", "HSE06 DFPT permittivity and Born charges with their ground state (16 atoms, 2×2×2 k-mesh, further k-points of its own for the field's response, spin-polarised): 59 s on 16 vCPUs (AMD EPYC).", "PBEsol+U single point, 2 runs (16 atoms, spin-polarised): 7 s (3×3×3 k-mesh) and 12 s (5×5×5 k-mesh) on 4 vCPUs (AMD EPYC).", "PBEsol+U relaxation (16 atoms, 3×3×3 k-mesh, spin-polarised, 5 steps): 14 s on 4 vCPUs (AMD EPYC).", "PBEsol+U single point with band energies, 2 runs (16 atoms, 5×5×5 k-mesh, spin-polarised): 13 s (bands at 8 k-points) and 19 s (bands at 22 k-points) on 4 vCPUs (AMD EPYC).", "PBEsol+U DFPT Γ-point phonons, permittivity and Born charges with their ground state (16 atoms, 3×3×3 k-mesh, further k-points of its own for the field's response, spin-polarised): 21 s on 16 vCPUs (AMD EPYC).", "Together these used 62 vCPU-minutes."]}}